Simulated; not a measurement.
{"formula": "Pt2Au3", "space_group": "R-3m", "property": "plasma frequency and Fermi velocity", "method": {"name": "r²SCAN", "program": "The DFT code and BoltzTraP2 26.3.1", "known_error": "In our tests on 28 metals, its plasma frequencies missed the measured ones by 13% in the median and were mostly too high, most of all in the magnets Fe and FeSn, at 1.7 and 2.6 times the measured."}, "notes": ["BoltzTraP2 interpolated the bands from 765 irreducible k-points. The sums over the Fermi surface are at 300 K, without spin–orbit coupling. The plasma frequency is Drude's, unscreened. All electrons are taken to have one mean free path λ, which isn't calculated. Correlations that make electrons heavier are left out."], "structure": {"cell": {"a": 2.843, "c": 35.481}, "sites": [["Pt", "6c", 0, 0, 0.1985], ["Au", "3a", 0, 0, 0], ["Au", "6c", 0, 0, 0.4022]], "relaxed_in": "r²SCAN", "starting_structure": "a calculated one from the Alexandria database"}, "values": {"plasma_frequency_eV": 6.17, "rms_fermi_velocity_1e5_m_per_s": 6.11, "resistivity_times_mean_free_path_1e-16_ohm_m2": 8.87, "lowest_plasma_frequency_eV": 5.6, "highest_plasma_frequency_eV": 6.43, "resistivity_times_mean_free_path_along_best_axis_1e-16_ohm_m2": 7.62, "resistivity_times_mean_free_path_along_worst_axis_1e-16_ohm_m2": 13.2}, "ground_state": {"method": "r²SCAN", "program": "dft", "energy_above_hull_meV_per_atom": 25, "magnetic_order": "none"}, "notes_on_the_results": {"notes": ["The plasma frequency is 6.43 eV in the ab plane and 5.60 along c, with a root mean square of 6.17. On their own k-mesh, these sums have 0.64 states per eV and atom at the Fermi level.", "The resistivity times λ is 7.62 × 10⁻¹⁶ Ω m² in the ab plane and 13.2 along c, with a harmonic mean of 8.87.", "The remaining notes are on the crystal's structure and ground state.", "Another structure of this formula, one from Alexandria in space group R-3m too but with its atoms arranged differently, lies 8 meV per atom below the crystal."]}, "run_times": {"this_property": ["r²SCAN single point with band energies, 4 runs (5 atoms, 675 k-points): from 16 s (bands at 111 k-points) to 40 s (bands at 320 k-points) on 4 vCPUs, summing to 97 s.", "r²SCAN single point with band energies (5 atoms, 675 k-points, bands at 765 k-points): 9 s on 16 vCPUs (Intel Xeon).", "BoltzTraP2, band interpolation and Boltzmann transport, 3 runs (5 atoms, 8 bands): from 20 s (765 irreducible k-points) to 25 s (266 irreducible k-points) on 4 vCPUs (AMD EPYC), summing to 66 s.", "Together these used 13 vCPU-minutes."]}}